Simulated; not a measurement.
{"formula": "TiTa3Ge2C2", "space_group": "P3m1", "property": "electric field gradients and quadrupole couplings", "method": {"name": "r²SCAN", "program": "dft", "known_error": "In our tests on 74 crystals, 83 quadrupole couplings of various elements lay typically 10% from the measured ones, and within 25% four times in five, though small ones can be far off."}, "notes": ["The gradients are for atoms at rest. Vzz is the tensor's principal value of largest size. A coupling is the size of eQVzz/h, for the isotope's tabulated quadrupole moment Q (Stone, IAEA, INDC(NDS)-0833, 2021). A site's number counts its element's sites in the structure's order.", "Spin–orbit coupling is left out, which can move the gradients at and beside Ta. In our tests it moved some heavy elements' by next to nothing, and Bi's in Bi₂Se₃ by over half."], "caution": "Some of these results are doubtful; see the notes after them.", "structure": {"cell": {"a": 3.197, "c": 12.595}, "sites": [["Ti", "1a", 0, 0, 0], ["Ta", "1a", 0, 0, 0.3164], ["Ta", "1b", "1/3", "2/3", 0.503], ["Ta", "1b", "1/3", "2/3", 0.8166], ["Ge", "1a", 0, 0, 0.6596], ["Ge", "1b", "1/3", "2/3", 0.1561], ["C", "1c", "2/3", "1/3", 0.4093], ["C", "1c", "2/3", "1/3", 0.9114]], "relaxed_in": "r²SCAN", "starting_structure": "a calculated one from the Open Quantum Materials Database"}, "values": {"sites": {"Ti": {"Vzz_1e21_V_per_m2": 0.98, "asymmetry": 0.0, "Vzz_axis": "along c", "isotope": "49Ti", "quadrupole_coupling_size_MHz": 5.84, "highest_NQR_line_MHz": 1.25}, "Ta1": {"Vzz_1e21_V_per_m2": -0.92, "asymmetry": 0.0, "isotope": "181Ta", "quadrupole_coupling_size_MHz": 70.8, "highest_NQR_line_MHz": 15.2}, "Ta2": {"Vzz_1e21_V_per_m2": 1.44, "asymmetry": 0.0, "isotope": "181Ta", "quadrupole_coupling_size_MHz": 110, "highest_NQR_line_MHz": 23.6}, "Ta3": {"Vzz_1e21_V_per_m2": 2.51, "asymmetry": 0.0, "isotope": "181Ta", "quadrupole_coupling_size_MHz": 192, "highest_NQR_line_MHz": 41.2}, "Ge1": {"Vzz_1e21_V_per_m2": -12.4, "asymmetry": 0.0, "isotope": "73Ge", "quadrupole_coupling_size_MHz": 59.0, "highest_NQR_line_MHz": 9.83}, "Ge2": {"Vzz_1e21_V_per_m2": -16.3, "asymmetry": 0.0, "isotope": "73Ge", "quadrupole_coupling_size_MHz": 77.3, "highest_NQR_line_MHz": 12.9}, "C1": {"Vzz_1e21_V_per_m2": 0.02}, "C2": {"Vzz_1e21_V_per_m2": 0.03}}}, "ground_state": {"method": "r²SCAN", "program": "dft", "energy_above_hull_meV_per_atom": 10, "magnetic_order": "none"}, "notes_on_the_results": {"notes": ["At Ta1, Ta2, Ta3, Ge1, Ge2, C1 and C2, a coarser mesh of k-points may change the gradient by up to a quarter, or by 0.04 × 10²¹ V/m² where it is small.", "At C1 the asymmetry comes out as 0.00. Only Vzz is given as a value, and it shows only that the gradient is near zero, since in a metal so small a one may be mostly the k-mesh's noise.", "At C2 the asymmetry comes out as 0.00. Only Vzz is given as a value, and it shows only that the gradient is near zero, since in a metal so small a one may be mostly the k-mesh's noise."]}, "run_times": {"this_property": ["r²SCAN single point with electric field gradients, 2 runs (8 atoms): 11 s (2,000 k-points) and 21 s (4,500 k-points) on 16 vCPUs (AMD EPYC)."]}}